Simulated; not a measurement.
{"formula": "CuFeO2", "space_group": "P6_3/mmc", "property": "lattice thermal conductivity", "of": {"temperature_K": 300}, "method": {"name": "the phonons' Boltzmann equation with three-phonon, four-phonon and isotope scattering but none by spins, and wave-like tunnelling between branches, on forces from r²SCAN+U", "program": "The DFT code, phono3py 4.13 and FourPhonon 1.3, with our own scripts for the force constants", "known_error": "In our test of r²SCAN near 300 K on 44 crystals that are bonded in three dimensions, it lay typically 13% above single crystals' measured values and 50% above polycrystals', and one in ten was off by a factor of 2. None of those was a metal or a magnet, or held hydrogen."}, "notes": ["The crystal is taken as perfectly ordered, and any mixing of its elements on one kind of site, as in a solid solution, would usually lower the conductivity, and greatly if their masses differ widely.", "The conductivity is a mean over directions, for the perfect lattice as it is at 0 K, whether or not that survives to this temperature.", "The force constants were fitted to the forces in 20 randomly displaced supercells, with Born charges found by perturbation theory with PBEsol+U, on the crystal as relaxed in that, with a U of 3.5 eV on Fe.", "The strongest bonds set the cubic forces' share, which says little of a loosely held atom.", "The carriers' medians are weighted by the heat that each mode carries, and that of the free path needn't be the product of the other two. These medians follow whichever modes still carry the heat, so more scattering can raise them.", "The carriers' speed along a direction is only its part that way, and the figures that name no direction are of the mean.", "Branches are counted from the lowest at each wavevector.", "The phonons' mesh has 1,445 wavevectors, and a listed mode's share of the heat is that of all its equivalent wavevectors together. The modes nearest Γ also stand for the longer waves that the mesh misses, so their shares, and those of the lowest frequencies, depend on the mesh. The four-phonon rates are sampled at random, so the lifetime and share of a mode that is scattered mostly that way can be far off.", "Tunnelling between branches is in the conductivity, and is left out of the shares of the heat and of the medians.", "The grains' walls are taken to scatter every phonon. The values by axis within one grain have the bulk crystal's tunnelling.", "The heat capacity and the diffusivity too are the vibrations' alone.", "Wavevectors q are in the reciprocal axes of the conventional cell.", "The remaining notes are on the crystal's structure and ground state.", "r²SCAN binds monovalent Cu in oxides too weakly against divalent Cu and the metal, by about 0.1 eV for each Cu atom in our test against measurement. So it makes Cu₂O unstable against CuO and Cu, though the real one is stable.", "In our tests on oxides, the gap in r²SCAN with a U missed measured ones by 0.5 eV on average, and was about as often too wide as too narrow.", "r²SCAN+U can choose the wrong magnetic order, or give one to a crystal that really has none."], "caution": "Some of these results are doubtful; see the notes after them.", "structure": {"cell": {"a": 3.04, "c": 11.422}, "sites": [["Cu", "2c", "1/3", "2/3", 0.25], ["Fe", "2a", 0, 0, 0], ["O", "4f", "1/3", "2/3", 0.0901]], "relaxed_in": "r²SCAN+U (U = 2.5 eV on Fe)", "starting_structure": "a measured one from the Crystallography Open Database"}, "values": {"conductivity_W_per_m_K": 23, "conductivity_by_axis_W_per_m_K": {"a": 16, "b": 16, "c": 35}, "isotopically_pure_conductivity_W_per_m_K": 23, "conductivity_in_100_nm_grains_W_per_m_K": 11, "conductivity_by_axis_within_one_100_nm_grain_W_per_m_K": {"a": 8.4, "b": 8.4, "c": 17}, "frequency_below_which_heat_is_carried_in_100_nm_grains_cm-1": {"50%": 119, "90%": 260}, "percent_of_heat_by_the_lowest_three_branches_in_100_nm_grains": 27, "lattice_thermal_diffusivity_mm2_per_s": 7.9, "isochoric_heat_capacity_MJ_per_m3_K": 2.87, "heat_carriers": {"median_free_path_nm": 110, "median_speed_km_per_s": 3.9, "median_lifetime_ps": 24, "percent_of_heat_capacity_that_carries_half_the_heat": 0.73}, "heat_carriers_along_the_best_direction": {"median_speed_km_per_s": 4.3, "median_lifetime_ps": 24, "percent_of_heat_capacity_that_carries_half_the_heat": 0.35}, "heat_carriers_along_the_worst_direction": {"median_speed_km_per_s": 2.5, "median_lifetime_ps": 28, "percent_of_heat_capacity_that_carries_half_the_heat": 0.49}, "frequency_below_which_heat_is_carried_cm-1": {"50%": 67, "90%": 189}, "percent_of_heat_by_frequency_cm-1": {"0 to 50": 28, "50 to 100": 32, "100 to 150": 22, "150 to 200": 9, "200 to 250": 4, "250 to 300": 2, "over 300": 4}, "percent_of_heat_by_branch": {"1": 17, "2": 16, "3": 9, "4": 10, "5": 24, "6": 4, "7 to 24": 20}, "modes_that_carry_the_most_heat": [{"branch": 4, "at": "q = (1/17, 0, 1/5)", "equivalent_wavevectors": 12, "frequency_cm-1": 62, "speed_km_per_s": 7.3, "lifetime_ps": 46, "percent_of_heat": 6.4}, {"branch": 2, "at": "q = (1/17, 0, 1/5)", "equivalent_wavevectors": 12, "frequency_cm-1": 40, "speed_km_per_s": 3.9, "lifetime_ps": 120, "percent_of_heat": 4.7}, {"branch": 5, "at": "q = (0, 0, 1/5)", "equivalent_wavevectors": 2, "frequency_cm-1": 53, "speed_km_per_s": 9.1, "lifetime_ps": 130, "percent_of_heat": 4.6}, {"branch": 1, "at": "q = (1/17, 0, 0)", "equivalent_wavevectors": 6, "frequency_cm-1": 16, "speed_km_per_s": 2.2, "lifetime_ps": 550, "percent_of_heat": 4.4}, {"branch": 3, "at": "q = (1/17, 0, 0)", "equivalent_wavevectors": 6, "frequency_cm-1": 45, "speed_km_per_s": 5.5, "lifetime_ps": 70, "percent_of_heat": 3.5}, {"branch": 5, "at": "q = (1/17, 0, 2/5)", "equivalent_wavevectors": 12, "frequency_cm-1": 108, "speed_km_per_s": 8.4, "lifetime_ps": 24, "percent_of_heat": 3.3}, {"branch": 3, "at": "q = (1/17, 0, 2/5)", "equivalent_wavevectors": 12, "frequency_cm-1": 49, "speed_km_per_s": 4.4, "lifetime_ps": 66, "percent_of_heat": 2.6}, {"branch": 1, "at": "q = (1/17, 0, 1/5)", "equivalent_wavevectors": 12, "frequency_cm-1": 30, "speed_km_per_s": 3.3, "lifetime_ps": 78, "percent_of_heat": 2.2}], "heat_capacity_weighted_anharmonic_linewidth_percent_of_frequency": 1.8, "cubic_forces_at_classical_thermal_displacements_percent_of_harmonic": 18, "four_phonon_percent_of_heat_carrying_phonons_scattering": 17, "tunnelling_percent_of_conductivity": 1}, "measured": ["Measured on FeCuO2 (R-3m): thermal conductivity 6 W/(m K) (304 K).", "Measured on FeCuO2 (R-3m): thermal conductivity 8.6 W/(m K) (301 K)."], "ground_state": {"method": "r²SCAN+U", "program": "dft", "energy_above_hull_meV_per_atom": 12, "magnetic_order": "antiferromagnetic"}, "notes_on_the_results": {"notes": ["The forces are those of the antiferromagnetic state that was calculated, at 0 K. Its spins then have less symmetry than the crystal, so the fit averages the force constants over their domains, and misses the harmonic forces by 2.8%. Heat that the spins carry is left out, and so is their scattering of phonons. That scattering would lower the lattice's part, above all where the spins are disordered. In our test at 300 K, MnF₂, MnO and MnTe, and NiO and Fe₂O₃ with a U, came out at 0.7 to 1.4 times their measured conductivities, but Cr₂O₃ at 3.4 times.", "The conductivity would be 27% higher without four-phonon scattering, and 1% higher in the relaxation-time approximation.", "Our own correction for the longest sound waves, which phono3py's mesh samples poorly, gives 12% of the conductivity.", "By the fitted force constants, the lowest optical mode at Γ is 52 cm⁻¹, moving the atoms mostly perpendicular to c, with 67% of its kinetic energy on Fe and 33% on O; and the lowest mode of the waves that double the cell, at A, is 31 cm⁻¹, moving the atoms mostly perpendicular to c, with 45% of its kinetic energy on Fe, 30% on Cu and 25% on O. Under 40 cm⁻¹ the fit can be off by tens of cm⁻¹, and can hide a weak instability.", "A separate calculation of its harmonic spectrum, by frozen waves, found no imaginary mode at its own wavevectors.", "The remaining notes are on the crystal's structure and ground state.", "In its magnetic order, a distortion strains the crystal by up to 0.2%, which is averaged out in the structure that is given."]}, "run_times": {"this_property": ["Drawing of randomly displaced supercells: 1 s on 4 vCPUs (AMD EPYC).", "r²SCAN+U single point, 24 runs (spin-polarised): from 67 s (96 atoms, 2×2×2 k-mesh) to 4.6 min (160 atoms, 2×2×2 k-mesh) on 16 vCPUs (AMD EPYC), summing to 76 min.", "PBEsol+U single point (32 atoms, 28 k-points, spin-polarised): 29 s on 4 vCPUs (AMD EPYC).", "PBEsol+U single point, 2 runs (32 atoms, spin-polarised): 23 s (108 k-points) and 37 s (128 k-points) on 16 vCPUs (AMD EPYC).", "PBEsol+U relaxation (32 atoms, 56 k-points, spin-polarised, 6 steps): 36 s on 16 vCPUs (AMD EPYC).", "PBEsol+U single point with band energies, 3 runs (32 atoms, 108 k-points, spin-polarised): from 25 s (bands at 7 k-points) to 88 s (bands at 99 k-points) on 16 vCPUs (AMD EPYC), summing to 2.3 min.", "PBEsol+U DFPT permittivity and Born charges with their ground state (32 atoms, 90 k-points, 192-point k-mesh for the field's response in a reduced basis, spin-polarised): 11 min on 32 vCPUs (AMD EPYC).", "phono3py and FourPhonon, phonon Boltzmann transport with three-phonon scattering and randomly sampled four-phonon processes, after a fit of force constants to given forces (8 atoms, 1,445 three-phonon q-points): 4.0 min on 16 vCPUs (Intel Xeon).", "Together these used 28 vCPU-hours."]}}